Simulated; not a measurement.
{"formula": "Ca2InSnN", "space_group": "P4/mmm", "property": "relaxed structure and formation energy", "method": {"name": "r²SCAN", "program": "dft", "known_error": "On compounds other than oxides and halides in our tests, it missed measured formation enthalpies by 0.06 eV per atom and volumes by 1.6% on average. Its competing phases and elements may have used any of our builds. Put on one zero, their energies agreed within 0.13 meV per atom in nine of ten, but about one magnetic run in fifty ended in another state."}, "notes": ["A learned potential took the relaxation's first steps, and DFT finished it. No distortion of lower symmetry was looked for, except any that an order of spins or orbitals brings, so the crystal may be unstable against one.", "The values with spin–orbit coupling rest on a further run, with no atom moved. All the others leave it out.", "The hull is built from a list of measured and predicted phases of these elements, in the same method. Most of those were relaxed by a learned potential and then loosely by DFT, which in a few left the potential's cell as it was.", "The states at the Fermi level are averaged over about 0.1 eV.", "Our list of phases has no other structure of this formula, so none was compared."], "structure": {"cell": {"a": 4.824, "c": 4.672}, "sites": [["Ca", "2e", 0, 0.5, 0.5], ["In", "1a", 0, 0, 0], ["Sn", "1c", 0.5, 0.5, 0], ["N", "1b", 0, 0, 0.5]], "relaxed_in": "r²SCAN", "before_relaxation": {"source": "a calculated one from the Alexandria database", "space_group": "P4/mmm", "cell": {"a": 4.849, "c": 4.741}, "sites": [["Ca", "2e", 0, 0.5, 0.5], ["In", "1a", 0, 0, 0], ["Sn", "1c", 0.5, 0.5, 0], ["N", "1b", 0, 0, 0.5]]}}, "values": {"formation_energy_eV_per_atom": -0.668, "energy_above_hull_meV_per_atom": 86, "cohesive_energy_eV_per_atom": 3.59, "band_gap_eV": 0.0, "states_at_fermi_level_per_eV_per_atom": 0.3, "unenhanced_sommerfeld_coefficient_mJ_per_K2_per_mol_of_atoms": 0.71, "density_g_per_cm3": 5.0, "volume_Å3_per_atom": 21.74, "magnetic_order": "none", "formation_energy_with_spin_orbit_eV_per_atom": -0.669, "band_gap_with_spin_orbit_eV": 0.0, "states_at_fermi_level_with_spin_orbit_per_eV_per_atom": 0.28, "dimensions_of_bonding": 3, "is_polar": false, "nearest_neighbours_Å": {"In–N": 2.34, "Ca–N": 2.41, "Ca–Sn": 3.36}, "neighbours": {"Ca": "2 N at 2.41 Å (180° apart), 4 In at 3.36 Å and 4 Sn at 3.36 Å", "In": "2 N at 2.34 Å (180° apart), 8 Ca at 3.36 Å and 4 Sn at 3.41 Å", "Sn": "8 Ca at 3.36 Å and 4 In at 3.41 Å [cuboctahedron]", "N": "2 In at 2.34 Å and 4 Ca at 2.41 Å [NIn₂Ca₄ octahedron]"}, "shortest_distances_of_other_pairs_Å": {"Ca–Ca": 3.41}, "lowest_mixture_of_other_formulas": [{"formula": "CaInN", "space_group": "Cmcm", "share_of_atoms": 0.467, "formation_energy_eV_per_atom": -0.752, "structure_is_from": "our own calculations"}, {"formula": "Ca7Sn3N2", "space_group": "Cmmm", "share_of_atoms": 0.267, "formation_energy_eV_per_atom": -0.953, "structure_is_from": "Alexandria"}, {"formula": "CaSn2", "space_group": "R-3m", "share_of_atoms": 0.2, "formation_energy_eV_per_atom": -0.548, "structure_is_by_analogy": true}, {"formula": "CaIn2", "space_group": "P6_3/mmc", "share_of_atoms": 0.067, "formation_energy_eV_per_atom": -0.594, "structure_is_from": "the Materials Project"}], "energy_above_that_mixture_meV_per_atom": 86}, "notes_on_the_results": {"notes": ["The formation energy is relative to fcc Ca, tetragonal In, grey Sn and N₂ molecules.", "No moments survive from a start with parallel spins."]}, "run_times": {"relaxation_and_ground_state": ["The learned potential PET-MAD, first guess at the structure, which DFT may not use (5 atoms): 10 s on 4 vCPUs (Intel Xeon).", "r²SCAN single point, 4 runs (5 atoms): from 5 s (288 k-points, light settings) to 7 s (288 k-points, spin-polarised, light settings) on 4 vCPUs (AMD EPYC), summing to 25 s.", "r²SCAN relaxation, 2 runs (5 atoms, 4 steps): 6 s (320 k-points) and 10 s (800 k-points) on 4 vCPUs (AMD EPYC).", "r²SCAN single point with band energies (5 atoms, 384 k-points, bands at 207 k-points): 9 s on 4 vCPUs (AMD EPYC).", "r²SCAN single point with density of states (5 atoms, 250 k-points, 2,000-point k-mesh for the density of states): 12 s on 4 vCPUs (AMD EPYC).", "r²SCAN+SOC single point with density of states (5 atoms, 250 k-points, 2,000-point k-mesh for the density of states): 16 s on 16 vCPUs (AMD EPYC).", "Together these used 9.1 vCPU-minutes."]}}